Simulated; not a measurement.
{"formula": "BaZnSn", "space_group": "P6_3/mmc", "property": "electric field gradients and quadrupole couplings", "method": {"name": "r²SCAN", "program": "dft", "known_error": "In our tests on 74 crystals, 83 quadrupole couplings of various elements lay typically 10% from the measured ones, and within 25% four times in five, though small ones can be far off."}, "notes": ["The gradients are for atoms at rest. Vzz is the tensor's principal value of largest size. A coupling is the size of eQVzz/h, for the isotope's tabulated quadrupole moment Q (Stone, IAEA, INDC(NDS)-0833, 2021).", "Spin–orbit coupling is left out, which can move the gradients at and beside Sn. In our tests it moved some heavy elements' by next to nothing, and Bi's in Bi₂Se₃ by over half."], "caution": "Some of these results are doubtful; see the notes after them.", "values": {"sites": {"Ba": {"Vzz_1e21_V_per_m2": -2.32, "asymmetry": 0.0, "isotope": "137Ba", "quadrupole_coupling_size_MHz": 13.2, "highest_NQR_line_MHz": 6.62}, "Zn": {"Vzz_1e21_V_per_m2": 9.74, "asymmetry": 0.0, "Vzz_axis": "along c", "isotope": "67Zn", "quadrupole_coupling_size_MHz": 28.7, "highest_NQR_line_MHz": 8.62}, "Sn": {"Vzz_1e21_V_per_m2": -7.46, "asymmetry": 0.0}}}, "structure": {"cell": {"a": 4.692, "c": 9.976}, "sites": [["Ba", "2a", 0, 0, 0], ["Zn", "2c", "1/3", "2/3", 0.25], ["Sn", "2d", "1/3", "2/3", 0.75]], "relaxed_in": "r²SCAN", "starting_structure": "a measured one from the Crystallography Open Database"}, "ground_state": {"method": "r²SCAN", "program": "dft", "energy_above_hull_meV_per_atom": 0, "magnetic_order": "none"}, "notes_on_the_results": {"notes": ["At Ba and Sn, a coarser mesh of k-points may change the gradient by up to a quarter, or by 0.04 × 10²¹ V/m² where it is small."]}, "run_times": {"this_property": ["r²SCAN single point with electric field gradients (6 atoms, 2,700 k-points): 20 s on 16 vCPUs (Intel Xeon).", "r²SCAN single point with electric field gradients (6 atoms, 1,372 k-points): 17 s on 4 vCPUs (Intel Xeon).", "Together these used 6.5 vCPU-minutes."]}}